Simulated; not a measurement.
{"property": "capture of carriers at a defect's level", "host": "silicon", "formula": "Si", "space_group": "Fd-3m", "defect": "S on a site of Si next to an interstitial F", "symbol": "S_Si–F_i", "level": "(+1/0)", "series": ["Capture at the levels of S_Si–F_i in silicon", "Capture at the (+1/0) level of S_Si in silicon, alone and with a neighbouring defect", "Capture at the (+1/0) level of F_i in silicon, alone and with a neighbouring defect"], "method": "Every value is calculated by DFT, and not measured, in our plane-wave PAW DFT code. Each is under its method's name: the screened hybrid HSE06; DD-r²SCAN, which is r²SCAN with a share of 1/ε∞ = 0.089 of unscreened exact exchange; the middle-range hybrid HISS; or plain r²SCAN, whose gap is too narrow. The cell has 216 sites, on r²SCAN's lattice, with a shifted 2×2×2 k-mesh and smooth cutoffs centred on 510 eV (HSE06 and HISS) and 570 eV (DD-r²SCAN and r²SCAN). Each charge's start came from a search of many sites, shapes and spins in r²SCAN and HSE06, on an earlier build. HSE06 relaxed those starts. To find two states that a downhill path joins, one charge's structure is then given the other charge and relaxed. Each method relaxed both states at those spins, and followed each along the line through the minima, with closed shells kept unpolarised. Lower electronic states were searched for at both minima's structures, and not at the other points. The points take a looser SCF tolerance than the default, which moved a test's energy by under 0.2 meV. Where the carrier leaves its orbital on the defect, the difference of the two curves is extended as a straight line. Levels have Kumagai and Oba's correction (Phys. Rev. B 89, 195205), and count from that method's own band edges. Cross-sections follow Alkauskas, Yan and Van de Walle (Phys. Rev. B 90, 075202), on each method's anharmonic curves. All take HSE06's electron–phonon coupling with the bands within 26 meV of the edge, uncorrected for the cell's charge, and a point charge's Sommerfeld factor at HSE06's harmonic mean mass. That analysis is by our own code. There is no spin–orbit coupling, dispersion term, vibrational entropy or narrowing of the gap by vibrations.", "lab_check": {"result": "This kind missed most of the marks that were set before it was compared with measurements. Only its levels passed. The figures are HSE06's, mostly for Si, Ge and GaN, and no gate oxide or silicon nitride was checked.", "levels": "Passed in HSE06 and DD-r²SCAN, and missed in the other two. 55 of 57 were found, and missed by 0.13 eV on average (10% of the gap), and by up to 0.67. DD-r²SCAN's missed by 0.13, HISS's by 0.18 and r²SCAN's by 0.28. Differences within a host missed by 0.14 eV, which is 90% of their mean size, though those over 0.2 eV had the right sign in 93% of pairs. The only three in oxides (Ga₂O₃ and ZnO) were all about 0.4 eV too shallow (34 to 71% of their depth). HSE06's gaps of GaN and AlN are 8% too narrow, and the other hybrids' 5 to 16% too wide. Oxides' gaps may be further off.", "relaxation_energies": "Missed. 20 were too large by 0.17 eV on average (53% of the measured mean), as an offset and not a factor, and the other hybrids' were larger still. In GaN about 0.07 eV of that comes from how the measured ones are defined. Changes within a host were good to 28%, and those over 0.1 eV had the right sign in 96% of pairs. Ten phonon energies were 37% too low, largely as they leave out the ions beyond the cell.", "light": "Missed. All 16 energies were too low, by 0.45 eV on average (17%; DD-r²SCAN's missed by 12% and HISS's by 11%) and by up to 1.3 in ZnO, though changes over 0.2 eV within a host all had the right sign. Ten widths in GaN were within 11% on average, but their order was unreliable.", "cross_sections": "Missed badly. 30 of 44 got a value. The 16 that release under three times their relaxation energy were off by a median factor of 10, and by up to 10⁵. The other 14 were off by a median factor of about 6,000, and by up to 10¹⁰ or more, nearly all too low, as were all 7 at attractive centres.", "barriers": "Missed. The cross-sections' own had a value for only 11, which missed by 0.02 eV on average, or as much as their size. Of the 16 classical barriers on the curves, 8 were under 0.1 eV, and the rest were 0.12 to 2.3 eV. So a high barrier or a small cross-section here doesn't show that the real capture is slow."}, "known_error": "A random sample, of 69 levels of 25 defects, was repeated in HSE06 in a cell about twice as large, at one k-point. In gaps over 2 eV the levels moved by 0.3% of the gap on average, the relaxation energies by 1.5% of their mean and the barriers by 5% of theirs. In narrower gaps those were 1.3%, 7% and 27%, the last mostly in a few cases. Cross-sections typically moved under twofold, but at worst by over 10⁵ (in Ge). By the later, fuller set of those repeats, about one in nine distances between the minima, and one in seven Huang–Rhys factors, moved by 10% or more. Searching 26 crossings in all coordinates changed their barriers by about 20% of their mean, and lowered 5 by over 0.1 eV. In a small cell, VASP's HSE06 repeated 172 sums of the two relaxation energies to 0.3% of their mean in the wider gaps, and to 0.5% in the narrower. In one more it ended in another electronic state, and was 55% higher. A barrier that rests on an extended curve is rough. Searching 61 defects again, with three times the random moves, found a lower state at 7 of their 183 stable charges (4%).", "definitions": "Q is the mass-weighted distance along the straight line from the higher charge's minimum (x = 0) to the lower's (x = 1). A charge's relaxation energy is its energy at the other's structure above its own minimum. Its phonon energy is from the cell's curvature along Q about that minimum, and its Huang–Rhys factor counts the phonons in its relaxation. A barrier on the curves is the least classical energy at which the two states meet, with the carrier at its band's edge. Tunnelling or a crossing off the line can make a real activation energy far lower, and a repulsive centre's field adds to it. Marcus's is (released − λ)²/4λ, for the mean relaxation energy λ, where the two are within twofold. A capture is inverted if it releases more than the final charge's relaxation energy. Light's energies are vertical ones, between the level and that band's edge. They're given where they lie in the gap and both charges keep the carrier on the defect, and don't show that it glows. A width is at half height, for a Gaussian. It takes one vibration along the line for all those in the cell, and so is narrower than they would give wherever soft and stiff ones both take part. A cross-section is for direct capture by many phonons alone, into one final structure, and is the coefficient over √(3kT/m), with the density-of-states mass. It leaves out capture through excited or hydrogen-like states, other vibrations, Auger capture and light, so a real one can be far larger. The carrier is taken to be in its band, though many oxides trap holes by themselves. A host's atom between the sites, with an empty site beside it, has sometimes just swung aside by about 1 Å, with its bonds whole. A small v is a vacancy.", "notes_with_values_in_HSE06_unless_they_name_another_method": ["Some of these results are doubtful; see the notes after them."], "band_gap_eV": {"HSE06": 1.14, "DD-r²SCAN": 1.15, "HISS": 1.42, "r²SCAN": 0.77}, "level_above_valence_band_eV": {"HSE06": 1.09, "DD-r²SCAN": 1.03, "HISS": 1.38, "r²SCAN": 0.73}, "distance_between_the_minima_u½Å": {"HSE06": 0.34, "DD-r²SCAN": 0.37, "HISS": 0.32, "r²SCAN": 0.32}, "longest_move_of_an_atom_Å": {"HSE06": 0.02, "DD-r²SCAN": 0.02, "HISS": 0.02, "r²SCAN": 0.02}, "states": [{"charge": 1, "net_spin_μB": 0, "structure_in_HSE06": "One F lies between the sites, with 1 Si at 1.61 Å. One S lies between the sites, with 3 Si at 2.29 Å and 1 F at 2.47 Å. A 4-fold site of Si is empty, 1.21 Å from the F and 1.26 Å from the S. Those two atoms are 2.47 Å apart.", "relaxation_energy_eV": {"HSE06": 0.02, "DD-r²SCAN": 0.02, "HISS": 0.02, "r²SCAN": 0.01}, "phonon_energy_meV": {"HSE06": 33, "DD-r²SCAN": 34, "HISS": 35, "r²SCAN": 33}, "Huang_Rhys_factor": {"HSE06": 0.46, "DD-r²SCAN": 0.57, "HISS": 0.43, "r²SCAN": 0.41}}, {"charge": 0, "net_spin_μB": 1, "structure_in_HSE06": "One F lies between the sites, with 1 Si at 1.61 Å. One S lies between the sites, with 3 Si at 2.31 Å and 1 F at 2.46 Å. A 4-fold site of Si is empty, 1.22 Å from the F and 1.24 Å from the S. Those two atoms are 2.46 Å apart.", "relaxation_energy_eV": {"HSE06": 0.01, "DD-r²SCAN": 0.02, "HISS": 0.01, "r²SCAN": 0.01}, "phonon_energy_meV": {"HSE06": 32, "DD-r²SCAN": 32, "HISS": 33, "r²SCAN": 31}, "Huang_Rhys_factor": {"HSE06": 0.44, "DD-r²SCAN": 0.53, "HISS": 0.4, "r²SCAN": 0.39}}], "electron_capture": {"reaction": "S_Si–F_i(+1) + e⁻ → S_Si–F_i(0)", "centre": "attractive", "energy_released_eV": {"HSE06": 0.05, "DD-r²SCAN": 0.12, "HISS": 0.04, "r²SCAN": 0.04}, "barrier_rests_on_an_extended_curve_in": "HSE06, DD-r²SCAN and HISS", "barrier_on_the_curves_eV": {"HSE06": 0.03, "DD-r²SCAN": 0.17, "HISS": 0.02, "r²SCAN": 0.02}, "Marcus's_barrier_eV": {"HSE06": 0.02, "DD-r²SCAN": 0.15, "HISS": 0.01, "r²SCAN": 0.02}, "emitted_light_eV": {"DD-r²SCAN": 0.1}, "its_width_at_0_K_eV": {"DD-r²SCAN": 0.05}, "absorbed_light_that_frees_the_carrier_eV": {"HSE06": 0.07, "DD-r²SCAN": 0.14, "HISS": 0.06, "r²SCAN": 0.05}, "doubts_on_the_cross_section": "In HSE06 the capture releases over three times its relaxation energy, where one vibration gives far too little, and other routes usually take over.", "direct_multiphonon_cross_section_at_300_K_cm²": {"HSE06": 1.7e-14, "DD-r²SCAN": 7.3e-15, "HISS": 1.3e-14, "r²SCAN": 1.7e-14}, "its_range_among_the_hybrids_in_decades": 0.4, "in_HSE06": {"coupling_eV_per_u½Å": 0.04, "coupling_taken_at": "S_Si–F_i(+1)", "Sommerfeld_factor_at_300_K": 7.4, "coefficient_at_300_K_cm³_per_s": 3.5e-07, "cross_section_cm²": {"150 K": 2.7e-14, "450 K": 1.3e-14}, "its_activation_energy_near_300_K_eV": -0.02}}, "hole_capture": {"reaction": "S_Si–F_i(0) + h⁺ → S_Si–F_i(+1)", "centre": "neutral", "energy_released_eV": {"HSE06": 1.09, "DD-r²SCAN": 1.03, "HISS": 1.38, "r²SCAN": 0.73}, "barrier_on_the_curves_eV": {"HSE06": "over 2.5", "DD-r²SCAN": "over 2.5", "HISS": "over 2.5", "r²SCAN": "over 2.5"}, "Marcus's_barrier_eV": {"HSE06": "over 2.5", "DD-r²SCAN": "over 2.5", "HISS": "over 2.5", "r²SCAN": "over 2.5"}, "emitted_light_eV": {"HSE06": 1.08, "DD-r²SCAN": 1.01, "HISS": 1.36, "r²SCAN": 0.72}, "its_width_at_0_K_eV": {"HSE06": 0.05, "DD-r²SCAN": 0.06, "HISS": 0.06, "r²SCAN": 0.05}, "absorbed_light_that_frees_the_carrier_eV": {"HSE06": 1.1, "DD-r²SCAN": 1.04, "HISS": 1.39, "r²SCAN": 0.75}, "doubts_on_the_cross_section": "In HSE06 the capture releases over three times its relaxation energy, where one vibration gives far too little, and other routes usually take over.", "direct_multiphonon_cross_section_at_300_K_cm²": {"HSE06": "under 1e-24", "DD-r²SCAN": "under 1e-24", "HISS": "under 1e-24", "r²SCAN": "under 1e-24"}, "in_HSE06": {"coupling_eV_per_u½Å": 0.0068, "coupling_taken_at": "S_Si–F_i(+1)", "Sommerfeld_factor_at_300_K": 1.0}}, "agreement_between_methods": {"the_level_lies": {"in the gap's upper half": "HSE06, DD-r²SCAN, HISS and r²SCAN"}, "the_lower_barrier_on_the_curves_is": {"the electron's": "HSE06, DD-r²SCAN, HISS and r²SCAN"}, "the_electron's_capture_is": {"inverted": "HSE06, DD-r²SCAN, HISS and r²SCAN"}, "the_hole's_capture_is": {"inverted": "HSE06, DD-r²SCAN, HISS and r²SCAN"}, "range_of_λ_among_the_hybrids_as_percent_of_its_mean": 25}, "atoms_in_HSE06": {"orbital_that_takes_the_carrier": "By Löwdin's projections at x = 0.5 and one k-point, which can make like atoms differ, it has 7% on Si4 (mostly p), 7% on Si3 (mostly p), 6% on S1 (mostly s) and 6% on Si2 (mostly p), and 23% on the half of the atoms that is furthest from the defect.", "bonds_and_near_distances_that_change_most_Å_from_+1_to_0": ["Si2–S1 2.293 → 2.309", "Si3–S1 2.293 → 2.309", "Si4–S1 2.294 → 2.309", "Si8–Si4 2.372 → 2.359", "Si10–Si4 2.372 → 2.359", "Si3–Si9 2.372 → 2.359"], "columns": "atom | place at x = 0, in Å from the defect's middle | move to x = 1, in Å | moments at x = 0 and 1, in μB", "nearest_atoms": ["S1 | 0.72 0.72 -0.72 | -0.01 -0.01 0.01 | 0.00 0.04", "F1 | -0.70 -0.71 0.71 | -0.02 0.01 0.01 | 0.00 0.01", "Si1 | -1.64 -1.64 1.64 | -0.01 0.00 0.01 | 0.00 0.02", "Si2 | -1.32 1.46 -1.46 | -0.01 0.01 -0.01 | 0.00 0.06", "Si3 | 1.46 1.46 1.32 | 0.01 0.01 0.02 | 0.00 0.06", "Si4 | 1.46 -1.32 -1.46 | 0.01 -0.02 -0.01 | 0.00 0.06", "Si5 | 0.02 2.81 -2.81 | 0.00 -0.01 0.01 | 0.00 0.01", "Si6 | 2.81 2.81 -0.02 | -0.01 -0.01 0.00 | 0.00 0.01", "Si7 | 2.81 0.02 -2.81 | -0.01 0.00 0.01 | 0.00 0.01", "Si8 | 2.68 -2.69 0.04 | 0.00 0.00 -0.01 | 0.00 0.01", "Si9 | 2.68 -0.04 2.69 | 0.00 0.01 0.00 | 0.00 0.01", "Si10 | -0.04 -2.69 -2.68 | 0.01 0.00 0.00 | 0.00 0.01"]}, "curves_in_HSE06": {"columns": "x | Q in u½Å | the cell's energy in eV above its own minimum, of S_Si–F_i(+1) | of S_Si–F_i(0). Brackets mark a point that the curve leaves out, as one charge's electrons are changing their state there or before it, and a dash one that wasn't obtained.", "points": ["-12.91 | -4.41 | 2.601 | –", "-9.49 | -3.24 | 1.401 | –", "-6.22 | -2.12 | 0.601 | (0.711)", "-3.01 | -1.03 | 0.140 | (0.220)", "0.00 | 0.00 | 0.000 | 0.014", "0.50 | 0.17 | 0.004 | 0.003", "1.00 | 0.34 | 0.015 | 0.000", "4.17 | 1.42 | 0.269 | 0.142", "7.51 | 2.56 | 0.868 | 0.605", "10.85 | 3.70 | 1.812 | 1.403", "14.36 | 4.90 | 3.165 | 2.602"]}, "host_crystal": {"primitive_cell_Å": ["0.0000 2.7221 -2.7221", "-2.7221 -2.7221 0.0000", "0.0000 2.7221 2.7221"], "supercell_matrix": [[-3, -6, -3], [-3, 0, 3], [-3, 0, -3]], "nearest_image_Å": 16.3, "means_over_directions_in_HSE06": {"optical_permittivity": 11.22, "static_permittivity": 11.2}, "masses_of_one_band_and_valley_in_HSE06": {"electron": {"density_of_states": 0.32, "harmonic_mean": 0.26}, "hole": {"density_of_states": 0.57, "harmonic_mean": 0.22}}}, "notes_on_the_results": {"notes_with_values_in_HSE06_unless_they_name_another_method": ["In S_Si–F_i(+1), S has left its site.", "In S_Si–F_i(0), S has left its site.", "In HSE06, HISS and r²SCAN the carrier's orbital reaches across much of the cell, so its values may depend on the cell's size."]}, "run_times": ["HSE06 relaxation and search for lower electronic states in our DFT code, 3 runs (217 atoms): 52 to 77 s each on one H100.", "HSE06 in our DFT code: both charges' relaxations, the points of both curves, and the searches for lower electronic states (217 atoms): 489 s on one H100.", "HSE06 relaxation of the perfect supercell, and band edges in the primitive cell, in our DFT code (216 atoms): 22 s on one H200.", "HSE06 electron–phonon couplings with the band edges in our DFT code (217 atoms): 275 s on one H100.", "DD-r²SCAN in our DFT code: both charges' relaxations, the points of both curves, and the searches for lower electronic states (217 atoms): 829 s on one H100.", "DD-r²SCAN relaxation of the perfect supercell, and band edges in the primitive cell, in our DFT code (216 atoms): 26 s on one H200.", "HISS in our DFT code: both charges' relaxations, the points of both curves, and the searches for lower electronic states (217 atoms): 485 s on one H100.", "HISS relaxation of the perfect supercell, and band edges in the primitive cell, in our DFT code (216 atoms): 36 s on one H200.", "r²SCAN in our DFT code: both charges' relaxations, the points of both curves, and the searches for lower electronic states (217 atoms): 4,581 s on 32 vCPUs (AMD EPYC 9755).", "r²SCAN relaxation of the perfect supercell, and band edges in the primitive cell, in our DFT code (216 atoms): 57 s on 32 vCPUs (AMD EPYC)."]}